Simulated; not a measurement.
{"formula": "Ti5Ag", "space_group": "Cmmm", "property": "orbital make-up of the electronic states", "method": {"name": "r²SCAN, with Löwdin's projections of the states", "program": "our DFT code", "known_error": "In our tests on 61 crystals, our DFT code and VASP agreed within 0.05 eV on a centre and 1 point on a share nine times in ten, but another choice of orbitals often changes a share by 10 to 60% of itself, and typically moves a centre by 0.1 eV, or by 0.3 for an early metal's d and 0.7 for a metal's p."}, "notes": ["Our DFT code projects the states on free atoms' orbitals, made orthogonal by Löwdin's method, and our own script averages over energy, so counts and shares are approximate.", "A shell's centre is the mean energy of the middle 80% of its filled states, over all its element's atoms, and its marks are the means around their 10% and 90% points. Its count includes its share of the bonds, so a formally empty shell has one too.", "Energies are from the Fermi level, and states are counted down to −12 eV, or −17 for Ti 3d. A shell may have gaps between its marks, so its centre is a mean and needn't be a level. Weight in a distant band can pull a mark far out, and the centre too.", "Densities of states are of both spins, and are converged to about 5%, except beside narrow peaks and in dips. Those at the Fermi level are averaged over about 0.1 eV, so beside a steep edge they take in its tail.", "The rest of the states lies in shells that aren't named, such as most elements' outer s, or in no orbital, as between the atoms. Most metals' empty p shells aren't projected on, so their neighbours' counts and shares take in part of that weight.", "The remaining notes are on the crystal's structure and ground state.", "r²SCAN can give a metal moments that are too large, or that the real one lacks, and can choose the wrong order."], "values": {"filled_shells": {"Ti 3d": {"electrons_per_atom": 2.9, "centre_eV": -1.13, "lower_mark_eV": -2.9, "upper_mark_eV": -0.3}, "Ag 4d": {"electrons_per_atom": 9.7, "centre_eV": -5.24, "lower_mark_eV": -5.4, "upper_mark_eV": -4.6}}, "states_at_the_fermi_level_per_eV_per_atom": 0.7, "mean_states_per_eV_per_atom_in_ranges_from_the_fermi_level": {"−1.5 to 0 eV": 1.36, "−0.3 to 0 eV": 1.13, "0 to 0.3 eV": 0.56, "0 to 1.5 eV": 1.32}, "shares_at_the_fermi_level_percent": {"Ti 3d": 74, "Ag 4d": 1, "the rest": 24}, "states_at_the_fermi_level_per_eV_per_atom_of_its_element": {"Ti 3d": 0.63, "Ag 4d": 0.059}}, "structure": {"cell": {"a": 4.165, "b": 11.936, "c": 4.188}, "sites": [["Ti", "2a", 0, 0, 0], ["Ti", "4i", 0, 0.3263, 0], ["Ti", "4j", 0, 0.1693, 0.5], ["Ag", "2c", 0.5, 0, 0.5]], "relaxed_in": "r²SCAN", "starting_structure": "a calculated one from the Alexandria database"}, "ground_state": {"method": "r²SCAN", "program": "our DFT code", "energy_above_hull_meV_per_atom": 64, "magnetic_order": "antiferromagnetic"}, "notes_on_the_results": {"notes": ["Within 1.5 eV of the Fermi level the density of states, per eV and atom and averaged over about 0.1 eV, is highest (2.07) at +1.45 eV. Within 1.5 eV of the Fermi level it is lowest (0.55) at +0.15 eV."]}, "run_times": {"this_property": ["Our DFT code, r²SCAN single point with density of states (12 atoms, 10×10×10 k-mesh, 18×18×18 k-mesh for the density of states, spin-polarised): 2.9 min on 16 vCPUs (AMD EPYC)."]}}